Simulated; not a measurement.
{"formula": "Pt2As2O7", "space_group": "Fd-3m", "property": "relaxed structure and formation energy", "method": {"name": "r²SCAN", "program": "our DFT code", "known_error": "On oxides and halides in our tests, it missed measured formation enthalpies by 0.07 eV per atom and volumes by 1% on average. Its competing phases and elements may have used any of our builds. Put on one zero, their energies agreed within 0.13 meV per atom in nine of ten, but about one magnetic run in fifty ended in another state."}, "notes": ["A learned potential took the relaxation's first steps, and DFT finished it. No distortion of lower symmetry was looked for, except any that an order of spins or orbitals brings, so the crystal may be unstable against one.", "The values with spin–orbit coupling rest on a further run, with no atom moved. All the others leave it out. In our tests on six compounds, our DFT code and VASP differed by 0.01 eV per atom on average in the coupling's effect on the formation energy.", "The hull is built from a list of measured and predicted phases of these elements, in the same method. Most of those were relaxed by a learned potential and then loosely by DFT, which in a few left the potential's cell as it was.", "In our tests the cohesive energies of 22 transition metals missed by 0.4 eV per atom on average, and a compound carries its elements' errors in proportion.", "A label such as O1 counts that element's sites, in the structure's order.", "The formation energy is relative to fcc Pt, black As (not its usual form) and O₂ molecules.", "Our list of phases has no other structure of this formula, so none was compared.", "In our tests on compounds of Rh, Ir, Pd, Pt or Au with oxygen or a halogen, the gap in r²SCAN was typically 30 to 50% narrower than HSE06's, which may itself be too wide.", "With spin–orbit coupling a gap in r²SCAN is usually too narrow, so it needn't be nearer the real one than the gap without."], "values": {"formation_energy_eV_per_atom": -0.667, "energy_above_hull_meV_per_atom": 286, "cohesive_energy_eV_per_atom": 4.03, "band_gap_eV": 1.17, "gap_is_direct": false, "least_direct_gap_eV": 1.44, "density_g_per_cm3": 8.67, "volume_Å3_per_atom": 11.35, "magnetic_order": "none", "formation_energy_with_spin_orbit_eV_per_atom": -0.678, "band_gap_with_spin_orbit_eV": 0.97, "least_direct_gap_with_spin_orbit_eV": 1.31, "dimensions_of_bonding": 3, "is_polar": false, "nearest_neighbours_Å": {"Pt–O": 1.99, "As–O": 2.16}, "neighbours": {"Pt": "6 O at 1.99 Å [PtO₆ octahedron, angles 80 to 100°]", "As": "8 O (2 at 2.16 and 6 at 2.38 Å) [distorted AsO₈ cube]", "O1": "4 As at 2.16 Å", "O2": "2 Pt at 1.99 Å (125° apart) and 2 As at 2.38 Å"}, "shortest_distances_of_other_pairs_Å": {"Pt–Pt": 3.53}, "lowest_mixture_of_other_formulas": [{"formula": "As2O5", "space_group": "P2_12_12_1", "share_of_atoms": 0.636, "formation_energy_eV_per_atom": -1.209, "structure_is_from": "the Materials Project"}, {"formula": "Pt3O4", "space_group": "Pm-3n", "share_of_atoms": 0.318, "formation_energy_eV_per_atom": -0.575, "structure_is_from": "the Materials Project"}, {"formula": "Pt", "share_of_atoms": 0.045}], "energy_above_that_mixture_meV_per_atom": 286}, "structure": {"origin_choice": 2, "cell": {"a": 9.995}, "sites": [["Pt", "16c", 0, 0, 0], ["As", "16d", 0.5, 0.5, 0.5], ["O", "8b", 0.375, 0.375, 0.375], ["O", "48f", 0.3411, 0.125, 0.125]], "relaxed_in": "r²SCAN", "before_relaxation": {"source": "a guess, made by putting other elements into another crystal's structure, and relaxing or resizing it with learned potentials", "space_group": "Fd-3m", "origin_choice": 2, "cell": {"a": 10.007}, "sites": [["Pt", "16c", 0, 0, 0], ["As", "16d", 0.5, 0.5, 0.5], ["O", "8b", 0.375, 0.375, 0.375], ["O", "48f", 0.3423, 0.125, 0.125]]}}, "notes_on_the_results": {"notes": ["Through its 6 O, Pt shares edges with 6 As, and corners with 6 Pt (Pt–O–Pt 125°). Through its 8 O, As shares edges with 6 Pt and 6 As.", "The relaxed crystal is itself among the listed phases, one built by analogy with a form of Bi₂Pt₂O₇.", "No moments survive from a start with parallel spins.", "The band gap is indirect, from Γ to L. The least direct gap lies at L."]}, "run_times": {"relaxation_and_ground_state": ["The learned potential PET-MAD, first guess at the structure, which DFT may not use (22 atoms): 10 s on 4 vCPUs (AMD EPYC).", "Our DFT code, r²SCAN single point, 3 runs (22 atoms): from 8 s (3×3×3 k-mesh) to 12 s (4×4×4 k-mesh, spin-polarised) on 4 vCPUs (AMD EPYC), summing to 31 s.", "Our DFT code, r²SCAN relaxation (22 atoms, 4×4×4 k-mesh, 6 steps): 16 s on 4 vCPUs (AMD EPYC).", "Our DFT code, r²SCAN single point with band energies, 2 runs (22 atoms, 4×4×4 k-mesh): 9 s (bands at 8 k-points) and 13 s (bands at 20 k-points) on 4 vCPUs (AMD EPYC).", "Our DFT code, r²SCAN+SOC single point with band energies, 2 runs (22 atoms, 3×3×3 k-mesh): 7 s (bands at 8 k-points) and 8 s (with a search for the band edges over many further k-points) on 16 vCPUs (AMD EPYC).", "Together these used 9.3 vCPU-minutes."]}}